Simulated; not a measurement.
{"formula": "CaB2N2H10", "space_group": "C2", "property": "electronic permittivity and Born charges", "method": {"name": "HSE06 perturbation theory, with the ions held, on the structure from r²SCAN+rVV10", "program": "dft", "known_error": "In our tests of HSE06 on 19 crystals without moments, the electronic permittivity was typically 2% from the measured one, and at worst 35% too low, but no tested crystal was molecular or hydrogen-bonded."}, "notes": ["The indices and the reflectance, at normal incidence, hold well below the gap and above the vibrations, and the polarisability is by Clausius and Mossotti's relation. A single permittivity is a mean over directions, and the single index and the reflectance follow from the mean electronic permittivity. The principal indices are listed lowest first, and the birefringence is their spread.", "Tensors have x along a and y in the plane of a and b, and a Born tensor is that of the atom at its site's listed position, with a row for each direction of the field. An element's sites are numbered in the structure's order.", "The structure's stability wasn't tested in HSE06.", "The remaining notes are on the crystal's structure and ground state.", "The gap in r²SCAN+rVV10 is typically 20 to 30% too narrow, by our tests."], "values": {"electronic_permittivity": 2.74, "refractive_index": 1.66, "principal_refractive_indices": [1.633, 1.661, 1.672], "birefringence": 0.039, "reflectance_below_the_gap": 0.061, "electronic_polarisability_Å3_per_formula_unit": 10.5, "electronic_permittivity_tensor": [[2.79, 0, 0.02], [0, 2.76, 0], [0.02, 0, 2.67]], "born_charges_e": [{"site": "Ca", "mean": 2.2, "tensor": [[2.37, 0, 0.04], [0, 2.36, 0], [0.03, 0, 1.87]]}, {"site": "B", "mean": 0.7, "tensor": [[0.95, 0.08, 0.23], [-0.05, 0.57, 0.04], [0.14, 0.1, 0.57]]}, {"site": "N", "mean": -1.07, "tensor": [[-1.59, 0.04, 0.07], [0.02, -0.72, 0.07], [0.01, 0.07, -0.91]]}, {"site": "H1", "mean": -0.43, "tensor": [[-0.54, 0.22, 0.09], [0.18, -0.42, -0.1], [0.05, -0.07, -0.33]]}, {"site": "H2", "mean": 0.26, "tensor": [[0.27, 0.07, -0.1], [0.08, 0.27, -0.06], [-0.02, -0.01, 0.24]]}, {"site": "H3", "mean": -0.38, "tensor": [[-0.24, -0.15, -0.03], [-0.06, -0.69, 0.05], [-0.06, -0.02, -0.2]]}, {"site": "H4", "mean": -0.41, "tensor": [[-0.31, 0.05, -0.18], [0.02, -0.32, 0.09], [-0.06, 0.07, -0.62]]}, {"site": "H5", "mean": 0.23, "tensor": [[0.27, 0.01, -0.1], [0.02, 0.12, 0.08], [-0.07, 0.05, 0.32]]}]}, "structure": {"cell": {"a": 9.037, "b": 4.201, "c": 6.316, "beta": 93.45}, "sites": [["Ca", "2a", 0, 0, 0], ["B", "4c", 0.1713, 0.5087, 0.2168], ["N", "4c", 0.1679, 0.098, 0.7147], ["H", "4c", 0.0746, 0.6628, 0.3026], ["H", "4c", 0.1356, -0.0133, 0.5767], ["H", "4c", 0.1515, 0.2281, 0.2593], ["H", "4c", 0.1474, 0.5388, 0.0211], ["H", "4c", 0.1569, 0.3338, 0.6812]], "relaxed_in": "r²SCAN+rVV10", "starting_structure": "a calculated one from the Materials Project"}, "ground_state": {"method": "r²SCAN+rVV10", "program": "dft", "energy_above_hull_meV_per_atom": 37, "magnetic_order": "none"}, "notes_on_the_results": {"notes": ["Light that passes straight through the layers has indices of 1.661 and 1.671, which differ by 0.010."]}, "run_times": {"this_property": ["HSE06 single point (15 atoms, 24 k-points): 8 s on 16 vCPUs (AMD EPYC).", "HSE06 DFPT permittivity and Born charges with their ground state (15 atoms, 24 k-points, further k-points of its own for the field's response): 17 s on 16 vCPUs (AMD EPYC).", "Together these used 6.7 vCPU-minutes."]}}